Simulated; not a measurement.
{"formula": "CaGe2VO7", "space_group": "C2", "property": "electronic permittivity and Born charges", "method": {"name": "HSE06 perturbation theory, with the ions held, on the structure from r²SCAN+U (U = 1 eV on V), in its magnetic order", "program": "dft", "known_error": "In our tests of HSE06 on 15 magnetic insulators, beside four in which it gave no value or didn't finish, the electronic permittivity was typically 6% from the measured one, and no crystal's mean error was much over 10%, except in two compounds of Eu, whose values were 20 and 51% too high."}, "notes": ["The indices and the reflectance, at normal incidence, hold well below the gap and above the vibrations, and the polarisability is by Clausius and Mossotti's relation. A single permittivity is a mean over directions, and the single index and the reflectance follow from the mean electronic permittivity. The principal indices are listed lowest first, and the birefringence is their spread.", "Tensors have x along a and y in the plane of a and b, and a Born tensor is that of the atom at its site's listed position, with a row for each direction of the field. An element's sites are numbered in the structure's order.", "The structure's stability wasn't tested in HSE06.", "The remaining notes are on the crystal's structure and ground state.", "r²SCAN+U can choose the wrong magnetic order, or give one to a crystal that really has none.", "A U can give moments to a compound with one d electron that really has none, as it does the metal SrVO₃, and VO₂, whose ions really pair."], "caution": "Some of these results are doubtful; see the notes after them.", "values": {"electronic_permittivity": 3.84, "refractive_index": 1.96, "principal_refractive_indices": [1.936, 1.953, 1.986], "birefringence": 0.05, "reflectance_below_the_gap": 0.105, "electronic_polarisability_Å3_per_formula_unit": 15.5, "electronic_permittivity_tensor": [[3.91, 0, -0.06], [0, 3.75, 0], [-0.06, 0, 3.84]], "born_charges_e": [{"site": "Ca", "mean": 2.49, "tensor": [[2.82, 0, 0.27], [0, 2.56, 0], [0.05, 0, 2.1]]}, {"site": "Ge", "mean": 3.89, "tensor": [[3.97, -0.72, -0.22], [-0.52, 3.66, -0.48], [-0.15, -0.05, 4.02]]}, {"site": "V", "mean": 5.3, "tensor": [[5.83, 0, -0.31], [0, 4.83, 0], [-0.3, 0, 5.25]]}, {"site": "O1", "mean": -2.07, "tensor": [[-3.1, 0, 0.44], [0, -1.5, 0], [0.57, 0, -1.6]]}, {"site": "O2", "mean": -2.11, "tensor": [[-1.68, -0.3, -0.62], [-0.29, -2.05, -0.46], [-0.7, -0.46, -2.59]]}, {"site": "O3", "mean": -2.26, "tensor": [[-1.84, 0.87, -0.42], [0.89, -2.85, 1.26], [-0.51, 1.12, -2.09]]}, {"site": "O4", "mean": -2.38, "tensor": [[-3.23, -0.5, 1.05], [-0.47, -1.7, 0.61], [1.21, 0.62, -2.21]]}]}, "structure": {"cell": {"a": 6.785, "b": 8.43, "c": 4.732, "beta": 99.27}, "sites": [["Ca", "2a", 0, 0, 0], ["Ge", "4c", 0.2238, 0.274, 0.4265], ["V", "2a", 0, 0.5997, 0], ["O", "2b", 0, 0.1833, 0.5], ["O", "4c", 0.1105, 0.7839, 0.257], ["O", "4c", 0.177, 0.4488, 0.2334], ["O", "4c", 0.2104, 0.6221, 0.7995]], "relaxed_in": "r²SCAN+U (U = 1 eV on V)", "starting_structure": "a calculated one from the Alexandria database"}, "ground_state": {"method": "r²SCAN+U", "program": "dft", "energy_above_hull_meV_per_atom": 63, "magnetic_order": "ferromagnetic"}, "notes_on_the_results": {"notes": ["Where the gap without exact exchange is narrow or closed, as it is here, HSE06's electronic permittivity can be far off."]}, "run_times": {"this_property": ["HSE06 single point (11 atoms, 36 k-points, spin-polarised): 81 s on 16 vCPUs (AMD EPYC).", "HSE06 DFPT permittivity and Born charges with their ground state (11 atoms, 36 k-points, further k-points of its own for the field's response, spin-polarised): 2.3 min on 16 vCPUs (AMD EPYC).", "Together these used 59 vCPU-minutes."]}}